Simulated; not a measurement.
{"formula": "EuAuSb", "space_group": "P6_3/mmc", "property": "relaxed structure and ground state", "method": {"name": "PBE0", "program": "dft", "in_general": "The crystal is relaxed with density functional theory in a plane-wave PAW code, using PBE0, a hybrid functional with a quarter of exact exchange, with spin. DFT starts from a learned potential's guess (PET-MAD or PET-OMat) where that lies near the starting structure, and from the starting structure too where the guess goes far. A few collinear magnetic orders are tried wherever a moment survives, and the relaxation keeps the starting symmetry unless such an order lowers it. All this is at 0 K, for perfectly ordered crystals, without zero-point energy, spin–orbit coupling, a Hubbard U or long-range dispersion forces. Here r²SCAN relaxes each crystal first and searches its magnetic orders. PBE0 then relaxes it again on a coarser k-mesh, and its energy is corrected to the usual mesh by the change that r²SCAN shows between the two. In HSE06, where we tested it, that leaves an error of about 2 meV per atom in an insulator, and up to 20 in a metal. Where both functionals give a crystal no moments and a gap of over 0.15 eV, and r²SCAN shows that the coarser mesh displaces its structure, that is corrected in the same way."}, "notes": ["Eu's 4f electrons are in the valence. Functionals often place such levels poorly, and we haven't tested PBE0 on them.", "PBE0 began from r²SCAN's result, and ran on a coarser k-mesh. Its energy is corrected to the usual mesh by the change that r²SCAN shows between the two, which in a metal leaves it uncertain by 5 to 20 meV per atom."], "structure": {"cell": {"a": 4.706, "c": 8.619}, "sites": [["Eu", "2a", 0, 0, 0], ["Au", "2c", "1/3", "2/3", 0.25], ["Sb", "2d", "1/3", "2/3", 0.75]], "relaxed_in": "PBE0", "starting_structure": "a measured one from the Crystallography Open Database", "before_relaxation": {"space_group": "P6_3/mmc", "cell": {"a": 4.669, "c": 8.486}, "sites": [["Eu", "2a", 0, 0, 0], ["Au", "2c", "1/3", "2/3", 0.25], ["Sb", "2d", "1/3", "2/3", 0.75]]}}, "values": {"volume_Å3_per_atom": 27.54, "density_g_per_cm3": 9.46, "formation_energy_eV_per_atom": -0.99, "band_gap_eV": 0.0, "magnetic_order": "ferromagnetic", "net_spin_moment_μB_per_formula_unit": 6.98, "largest_atomic_spin_moment_μB": 6.96}, "measured": ["Measured at an unlisted temperature: a = 4.669 Å and c = 8.486 Å (Zeitschrift für Naturforschung B 36, 1193, 1981; COD 7209387). The relaxed volume is 3.2% larger."], "notes_on_the_results": {"notes": ["Relaxed EuAuSb: space group P6_3/mmc, 6 atoms in the primitive cell, 27.54 Å³ per atom, 9.46 g/cm³", "Neighbours: Eu has 6 Sb at 3.47 Å and 6 Au at 3.47 Å. Au has 3 Sb at 2.72 Å and 6 Eu at 3.47 Å. Sb has 3 Au at 2.72 Å and 6 Eu at 3.47 Å.", "Formation energy: −0.990 eV per atom, from distorted bcc Eu (space group Cmme, antiferromagnetic in the lowest state that our search found in PBE0), fcc Au (space group Fm-3m) and rhombohedral Sb (space group R-3m).", "Magnetism: undecided, since PBE0 can't rank its best parallel and opposed orders. The results here are for the one that is ferromagnetic, with a net moment of 6.98 μB per formula unit (μ₀M = 0.985 T). The moments within atomic spheres, whose radii are about 0.4 of each atom's shortest bond and so grow with it, are Eu 6.96, Sb −0.03 μB. r²SCAN searched the magnetic orders from six collinear starts, and its best with opposed spins was then relaxed in PBE0 too. In PBE0 that lies 11.9 meV per Eu above parallel spins, give or take 60 on these k-meshes, which is too little to rank them. In r²SCAN itself, the best order with opposed spins lies 7.1 meV per Eu above parallel spins.", "r²SCAN had relaxed the crystal to 26.92 Å³ per atom.", "Band gap (PBE0): none, so it is a metal. The run keeps the crystal's symmetry, so it would miss a gap that needs orbitals or charges to order."]}, "run_times": {"this_calculation": ["r²SCAN single point, 11 runs (spin-polarised): from 8 s (6 atoms, 75 k-points) to 38 s (12 atoms, 192 k-points, light settings) on 4 vCPUs (AMD EPYC), summing to 3.4 min.", "r²SCAN single point, 6 runs (12 atoms, spin-polarised): from 11 s (160 k-points, light settings) to 20 s (256 k-points, light settings) on 16 vCPUs (AMD EPYC), summing to 91 s.", "r²SCAN relaxation (6 atoms, 320 k-points, spin-polarised, 5 steps): 7 s on 16 vCPUs (AMD EPYC).", "PBE0 single point, 2 runs (6 atoms, 108 k-points, spin-polarised): 76 to 81 s each on 16 vCPUs (AMD EPYC).", "PBE0 single point, 2 runs (12 atoms, 54 k-points, spin-polarised): 6.0 to 6.4 min each on 32 vCPUs.", "PBEsol+U single point, 4 runs (spin-polarised): from 3 s (6 atoms, 18 k-points) to 12 s (12 atoms, 12 k-points) on 4 vCPUs (AMD EPYC), summing to 26 s.", "PBEsol+U search for the lowest filling of the orbitals, 2 runs (spin-polarised, light settings): 5 s (6 atoms, 18 k-points) and 39 s (12 atoms, 12 k-points) on 4 vCPUs (AMD EPYC).", "PBE0 relaxation (6 atoms, 108 k-points, spin-polarised, 4 steps): 3.0 min on 16 vCPUs (AMD EPYC).", "PBE0 relaxation (12 atoms, 54 k-points, spin-polarised, 4 steps): 13 min on 32 vCPUs (Intel Xeon).", "Together these used 16 vCPU-hours."]}}